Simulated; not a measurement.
{"formula": "Sr2Ni3IrSn4", "space_group": "P-4m2", "property": "relaxed structure and formation energy", "method": {"name": "r²SCAN", "program": "dft", "known_error": "On magnetic metals in our tests, it missed measured formation enthalpies by 0.08 eV per atom and volumes by 2% on average. Its competing phases and elements may have used any of our builds. Put on one zero, their energies agreed within 0.13 meV per atom in nine of ten, but about one magnetic run in fifty ended in another state."}, "notes": ["A learned potential took the relaxation's first steps, and DFT finished it. No distortion of lower symmetry was looked for, except any that an order of spins or orbitals brings, so the crystal may be unstable against one.", "The values with spin–orbit coupling rest on a further run, with no atom moved and the spins started along c. All the others leave it out.", "The hull is built from a list of measured and predicted phases of these elements, in the same method. Most of those were relaxed by a learned potential and then loosely by DFT, which in a few left the potential's cell as it was.", "In our tests the cohesive energies of 22 transition metals missed by 0.4 eV per atom on average, and a compound carries its elements' errors in proportion.", "The states at the Fermi level are averaged over about 0.1 eV.", "A label such as Ni1 counts that element's sites, in the structure's order.", "Our list of phases has no other structure of this formula, so none was compared.", "r²SCAN puts grey tin, the reference for Sn, about 0.1 eV per atom too far below white tin, the metal (against the real difference in Mehl et al., arXiv:2010.07168). So a metal's formation energy can be about 0.1 eV too high for each Sn atom, as our fit to measured intermetallics also finds, with a wide scatter. That changes its energy above the hull only where elemental Sn is a competing phase."], "caution": "Some of these results are doubtful; see the notes after them.", "values": {"formation_energy_eV_per_atom": -0.425, "energy_above_hull_meV_per_atom": 31, "cohesive_energy_eV_per_atom": 4.2, "band_gap_eV": 0.0, "states_at_fermi_level_per_eV_per_atom": 0.46, "unenhanced_sommerfeld_coefficient_mJ_per_K2_per_mol_of_atoms": 1.09, "density_g_per_cm3": 8.04, "volume_Å3_per_atom": 21.03, "magnetic_order": "ferromagnetic", "kind_of_order_is_decided_in_this_method": false, "net_moment_μB_per_formula_unit": 0.51, "formation_energy_with_spin_orbit_eV_per_atom": -0.421, "band_gap_with_spin_orbit_eV": 0.0, "states_at_fermi_level_with_spin_orbit_per_eV_per_atom": 0.47, "dimensions_of_bonding": 3, "is_polar": false, "nearest_neighbours_Å": {"Ni–Sn": 2.59, "Ir–Sn": 2.62, "Sr–Sn": 3.38}, "neighbours": {"Sr": "8 Sn (4 at 3.38 and 4 at 3.49 Å), 6 Ni (4 at 3.41 and 2 at 3.45 Å) and 2 Ir at 3.45 Å [1 more Sn at 4.04 Å]", "Ni1": "4 Sn at 2.62 Å, 4 Ir at 3.14 Å and 4 Sr at 3.45 Å", "Ni2": "5 Sn (1 at 2.59 and 4 at 2.60 Å) and 4 Sr at 3.41 Å", "Ir": "4 Sn at 2.62 Å, 4 Ni at 3.14 Å and 4 Sr at 3.45 Å", "Sn1 and Sn2": "4 Ni at 2.60 Å, 4 Sn at 3.14 Å and 4 Sr at 3.49 Å [distorted cuboctahedron]", "Sn3": "3 Ni (1 at 2.59 and 2 at 2.62 Å), 2 Ir at 2.62 Å and 4 Sr at 3.38 Å [1 more Sr at 4.04 Å]"}, "lowest_mixture_of_other_formulas": [{"formula": "SrIrSn2", "space_group": "Cmcm", "share_of_atoms": 0.4, "formation_energy_eV_per_atom": -0.606, "structure_is_by_analogy": true}, {"formula": "Ni3Sn2", "space_group": "Pnma", "share_of_atoms": 0.25, "formation_energy_eV_per_atom": -0.215, "structure_is_from": "the Materials Project"}, {"formula": "SrSn", "space_group": "Cmcm", "share_of_atoms": 0.2, "formation_energy_eV_per_atom": -0.795, "structure_is_from": "the Materials Project"}, {"formula": "Ni", "share_of_atoms": 0.15}], "energy_above_that_mixture_meV_per_atom": 31}, "structure": {"cell": {"a": 4.439, "c": 10.671}, "sites": [["Sr", "2g", 0, 0.5, 0.2477], ["Ni", "1a", 0, 0, 0], ["Ni", "2g", 0, 0.5, 0.6268], ["Ir", "1b", 0.5, 0.5, 0], ["Sn", "1c", 0.5, 0.5, 0.5], ["Sn", "1d", 0, 0, 0.5], ["Sn", "2g", 0, 0.5, 0.8691]], "relaxed_in": "r²SCAN", "before_relaxation": {"source": "a calculated one from the Alexandria database", "space_group": "P-4m2", "cell": {"a": 4.467, "c": 10.813}, "sites": [["Sr", "2g", 0, 0.5, 0.248], ["Ni", "1a", 0, 0, 0], ["Ni", "2g", 0, 0.5, 0.6286], ["Ir", "1b", 0.5, 0.5, 0], ["Sn", "1c", 0.5, 0.5, 0.5], ["Sn", "1d", 0, 0, 0.5], ["Sn", "2g", 0, 0.5, 0.8692]]}}, "notes_on_the_results": {"notes": ["Another state ties with parallel spins, which are shown by convention.", "The formation energy is relative to fcc Sr (ferromagnetic in r²SCAN, unlike the real metal; the moments lower that metal by about 8 meV per Sr atom), ferromagnetic fcc Ni, fcc Ir and grey Sn.", "The magnetic order is undecided, since the lowest states are too close to rank with confidence. DFT often gives a metal weak moments that the real one lacks, so this one's may not be real."]}, "run_times": {"relaxation_and_ground_state": ["The learned potential PET-OMat, first guess at the structure, which DFT may not use (10 atoms): 9 s on 4 vCPUs (AMD EPYC).", "r²SCAN single point, 7 runs: from 16 s (10 atoms, 144 k-points, light settings) to 79 s (20 atoms, 72 k-points, spin-polarised, light settings) on 4 vCPUs, summing to 5.2 min.", "r²SCAN single point, 3 runs (spin-polarised): from 22 s (10 atoms, 432 k-points) to 43 s (20 atoms, 256 k-points) on 16 vCPUs (AMD EPYC), summing to 89 s.", "r²SCAN relaxation (10 atoms, 196 k-points, spin-polarised, 5 steps): 22 s on 16 vCPUs (AMD EPYC).", "r²SCAN single point, 3 runs (spin-polarised, light settings): from 50 s (20 atoms, 72 k-points) to 7.7 min (40 atoms, 50 k-points) on 16 vCPUs (AMD EPYC), summing to 9.5 min.", "r²SCAN single point with band energies (10 atoms, 512 k-points, bands at 121 k-points, spin-polarised): 50 s on 16 vCPUs (AMD EPYC).", "r²SCAN single point with density of states (10 atoms, 147 k-points, 1,176-point k-mesh for the density of states, spin-polarised): 27 s on 16 vCPUs (AMD EPYC).", "r²SCAN+SOC single point with density of states (10 atoms, 147 k-points, 1,176-point k-mesh for the density of states): 56 s on 16 vCPUs (AMD EPYC).", "Together these used 4.0 vCPU-hours."]}}